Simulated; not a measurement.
{"formula": "SnVO2", "space_group": "C2/m", "property": "magnetocrystalline anisotropy and orbital moments", "method": {"name": "r²SCAN with spin–orbit coupling, by second variation with a local stand-in for r²SCAN's exchange–correlation kernel in the spins' response", "program": "dft", "known_error": "On 20 ferromagnetic metals in our tests, given their measured structures and orders, it had the measured easy direction for 15 and the anisotropy constant within a factor of two for 10, but another order can reverse its sign."}, "notes": ["These values belong to the calculated collinear order, which may well not be the real one, and another order would have others.", "The finest k-mesh has 2,880 points, with 71 empty bands and a smearing of 0.1 eV.", "The remaining notes are on the crystal's structure and ground state.", "r²SCAN+U can choose the wrong magnetic order, or give one to a crystal that really has none.", "With a U, an order of the d orbitals can distort a crystal far more than it really does."], "caution": "The crystal's structure or ground state is in some doubt; see the notes after the results.", "structure": {"cell": {"a": 5.453, "b": 3.03, "c": 6.817, "beta": 104.52}, "sites": [["Sn", "2a", 0, 0, 0], ["V", "2d", 0, 0.5, 0.5], ["O", "4i", 0.1127, 0, 0.3468]], "relaxed_in": "r²SCAN+U (U = 1 eV on V)", "starting_structure": "a calculated one from the Alexandria database"}, "values": {"anisotropy_constant_MJ_per_m3": null}, "ground_state": {"method": "r²SCAN+U", "program": "dft", "energy_above_hull_meV_per_atom": 110, "magnetic_order": "antiferromagnetic", "kind_of_order_is_decided_in_this_method": false}, "notes_on_the_results": {"notes": ["None of the figures below is given as a value, since it is an oxide or a halide that comes out as a metal, which is often false and then spoils the anisotropy.", "Spin–orbit coupling is added to the collinear state by second variation. In r²SCAN the spin moments within atomic spheres are V ±1.51 μB. This calculation leaves out the U, so its moments and gap differ from the ground state's.", "The easiest direction comes out as b. Spins along [0.28 0 1] cost 0.042 meV per magnetic atom more, and along [1 0 0.02], the hardest, 0.189. The barrier between the first two is K = 0.122 MJ/m³, to within about 0.015 from the k-points and their smearing.", "Orbital moments within atomic spheres, in second variation, with the spins along b and then along [0.28 0 1], and positive where parallel to the atom's spin: V −0.046 and −0.029 μB.", "In the calculated order, spins are parallel out to 3.03 Å, and opposed in all of the V–V pairs at 3.12 Å. The real crystal's pattern can be another.", "The remaining notes are on the crystal's structure and ground state.", "The crystal's relaxation began in space group R-3m with 4 atoms in the primitive cell, and didn't keep that symmetry.", "The magnetic order is undecided, since the lowest states are too close to rank with confidence.", "The crystal comes out as a metal with its U, which suits insulators: a U favours moments, and an order of charges or orbitals that would open a gap can be missed."]}, "run_times": {"this_property": ["r²SCAN single point with force-theorem magnetic anisotropy, 2 runs (8 atoms, 360 k-points, spin-polarised): 15 s and 67 s (2,880-point k-mesh for the non-self-consistent bands) on 16 vCPUs (AMD EPYC).", "pymatgen, Ewald sums of magnetic dipoles: 1 s on 4 vCPUs (Intel Xeon).", "Together these used 22 vCPU-minutes."]}}